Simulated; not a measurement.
{"formula": "MgNi5P", "space_group": "P4/mmm", "property": "Bader charges", "method": {"name": "r²SCAN, with Bader's analysis of the density", "program": "our DFT code", "known_error": "In our tests on over 100 crystals, our DFT code's and VASP's mean charges of an element differed by 0.01 e in the median, and by about 0.3 e at most, in perchlorates, where our DFT code's match a calculation with all the electrons."}, "notes": ["Sites are numbered by element in the order of the structure's list, and are given only where an element's atoms differ by 0.05 e or more.", "A Bader charge is not an oxidation state: in a salt it's usually smaller, and in an alloy it also counts how the atoms share the space.", "Our own script averages the atoms' charges, and gives any maximum of the density on a bond between two like atoms of a non-metal or metalloid to those atoms.", "Electrons between the atoms, as in an electride, count as an atom's unless the density has a maximum there."], "caution": "The crystal's structure or ground state is in some doubt; see the notes after the results.", "values": {"mean_charges_e": {"Mg": 1.59, "Ni": -0.25, "P": -0.32}, "charges_of_unlike_sites_e": {"Ni1": -0.53, "Ni2": -0.19}, "mean_basin_volumes_Å3": {"Mg": 4.8, "Ni": 12.9, "P": 12.3}}, "structure": {"cell": {"a": 3.583, "c": 6.349}, "sites": [["Mg", "1a", 0, 0, 0], ["Ni", "1c", 0.5, 0.5, 0], ["Ni", "4i", 0, 0.5, 0.2963], ["P", "1d", 0.5, 0.5, 0.5]], "relaxed_in": "r²SCAN", "starting_structure": "a calculated one from the Alexandria database"}, "ground_state": {"method": "r²SCAN", "program": "our DFT code", "energy_above_hull_meV_per_atom": 64, "magnetic_order": "ferromagnetic", "kind_of_order_is_decided_in_this_method": false}, "notes_on_the_results": {"notes": ["The remaining notes are on the crystal's structure and ground state.", "The magnetic order is undecided, since no order with opposed spins was tried. DFT often gives a metal weak moments that the real one lacks, so this one's may not be real."]}, "run_times": {"this_property": ["Our DFT code, r²SCAN single point with Bader charges (7 atoms, 1,152 k-points, spin-polarised): 2.0 min on 4 vCPUs (AMD EPYC)."]}}